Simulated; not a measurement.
{"material": "LaInO₃/LaYO₃ on LaInO₃(001)", "family": "junctions of perovskite oxides", "design": {"substrate": "LaInO3", "face": "001", "first": "LaInO3", "second": "LaYO3"}, "junction": "LaInO₃/LaYO₃ on LaInO₃(001)", "structure": "perovskite", "substrate": "LaInO₃", "face": "(001)", "method": {"program": "dft", "version": "0.2.0 for most permittivities and relaxations of superlattices", "settings": "PAW at 520 eV. Each layer is relaxed in r²SCAN as a strained bulk crystal. Its band edges are those of a dielectric-dependent hybrid, which is PBE0 with its share of exact exchange set once to the inverse of the layer's electronic permittivity in r²SCAN. r²SCAN adds the shifts from a finer k-mesh and from spin–orbit coupling. The potentials at the atoms of an r²SCAN superlattice line up the two layers, whose middles are held while the interfaces relax, and the barriers are the mean of its two interfaces'."}, "check_against_measurements": {"summary": "The barrier for holes was compared with five measured junctions (Schafranek et al., 2011; Treske et al., 2015; Baniecki et al., 2017; Kim et al., 2019; Hoffmann et al., 2026), which are too few for a verdict. Two of the five are photoemission values that their authors think 0.3 and 0.4 eV too small, and two more junctions were left out since laboratories disagree. Its mean error was 0.58 eV in a value, more than the measured values' mean size of 0.34 eV, and 0.43 eV in a change between two junctions, which beats predicting no change (0.73 eV) only through one of the five. Two barriers calculated as 1.1 eV were measured as 0.16 and 0.30 eV, and one calculated as −0.54 eV as 0.15 eV. HSE06, which hadn't been chosen beforehand, did better on the same five, with 0.37 eV in a value and 0.16 eV in a change. The barrier for electrons did worse than predicting no change, with a mean error of 1.2 eV on six junctions, whose values were derived from valence offsets and gaps, or from tunnelling fits that their authors call underestimates (Kim et al., 2017 and 2019; Cho et al., 2021). Alloys and the gaps are unchecked.", "properties": {"barrier for holes": {"bar": "missed, with too few cases, an error in a change of 0.43 eV, against a bar of 0.35 and 0.73 for predicting no change, and an error in a value of 0.58 eV, against a bar of 0.17", "least_change_taken_as_resolved": "0.75 eV"}}, "failed": {"barrier for electrons": "an error in a change of 0.83 eV, against a bar of 0.13 and 0.27 for predicting no change"}}, "warnings": "An alloy is one small ordered cell, the interfaces are undoped, and the atoms don't vibrate. Whether a layer could be grown, or would relax its strain, separate or take another structure, is untested. Each bulk layer keeps a centre of inversion, so a ferroelectric is calculated unpolarised. The superlattice's free planes can polarise. In five junctions with a titanate, barring their moves in the plane changed the r²SCAN line-up by up to 0.05 eV. Relaxed in the DFT code's r²SCAN, eleven alloys' lattice constants lay from 0.1% below to 0.8% above the interpolated ones, so an alloy's strains can be out by that much. Two B cations in equal amounts are in rock-salt order, whose gap may be far from a random alloy's. The layers share an AO plane at one interface and a BO₂ plane at the other, and the barriers are the mean of the two. Those planes leave no charge even where the cations' valences differ, so any electron gas is left out.", "definitions": "The barrier for electrons is the second layer's conduction edge less the first's, and that for holes is the first's valence edge less the second's. Of the four methods, the last is the result, and the only one that the check against measurements speaks of. The substrate only sets the lattice in the plane. Strain is positive under tension, against a lattice that in an alloy is interpolated linearly between calculated ones.", "barriers_from_the_first_layer_into_the_second_eV": {"r²SCAN": {"electrons": 1.487, "holes": 0.071}, "HSE06": {"electrons": 1.798, "holes": 0.162}, "dielectric-dependent hybrid": {"electrons": 1.842, "holes": 0.229}, "that hybrid with spin–orbit coupling": {"electrons": 1.842, "holes": 0.226}}, "calculated_alignment": "straddling (type I)", "layers": [{"material": "LaInO₃", "is_an_ordered_model_of_an_alloy": false, "strains_along_the_cell_vectors_in_the_plane_percent": [0.0, 0.0], "principal_strains_in_the_plane_percent": [-0.0, -0.0], "strain_along_the_growth_percent": -0.03, "mean_bonds_A": {"In–O": 2.169}, "mean_B_O_B_angles_degrees": {"in the plane": 145.2, "across the plane": 142.3}, "electronic_permittivity_r2scan": 4.48, "share_of_exact_exchange": 0.223, "orbitals_of_the_edges_r2scan": {"valence": {"O 2p": 0.937, "In 4d": 0.052, "La 4f": 0.008}, "conduction": {"O 2s": 0.246, "O 2p": 0.161, "In 5s": 0.34, "La 5s": 0.021, "La 6s": 0.221, "La 4f": 0.008}}, "gap_eV": {"r²SCAN": 3.483, "HSE06": 4.299, "dielectric-dependent hybrid": 4.78, "that hybrid with spin–orbit coupling": 4.78}, "structure_before_relaxing_A": {"symbols": ["O", "O", "O", "O", "O", "O", "O", "O", "O", "O", "O", "O", "In", "In", "In", "In", "La", "La", "La", "La"], "cell": [[5.839, 0.0, 0.0], [0.0, 5.839, 0.0], [0.0, 0.0, 8.257]], "positions": [[1.313775, 1.605725, -0.20644], [4.233275, 1.313775, 0.20644], [1.605725, 4.525225, -0.20644], [4.525225, 4.233275, 0.20644], [0.291929, 0.0, 2.06425], [2.627571, 2.9195, 2.06425], [1.313775, 1.605725, 4.33494], [4.233275, 1.313775, 3.92206], [1.605725, 4.525225, 4.33494], [4.525225, 4.233275, 3.92206], [-0.291929, 0.0, 6.19275], [3.211429, 2.9195, 6.19275], [0.0, 0.0, 0.0], [2.9195, 2.9195, 0.0], [0.0, 0.0, 4.1285], [2.9195, 2.9195, 4.1285], [2.9195, 0.0, 2.06425], [0.0, 2.9195, 2.06425], [2.9195, 0.0, 6.19275], [0.0, 2.9195, 6.19275]]}, "structure_after_relaxing_A": {"symbols": ["O", "O", "O", "O", "O", "O", "O", "O", "O", "O", "O", "O", "In", "In", "In", "In", "La", "La", "La", "La"], "cell": [[5.839, 0.0, 0.0], [0.0, 5.839, 0.0], [0.0, 0.0, 8.254455]], "positions": [[1.163292, 1.755191, 7.760958], [4.082792, 1.164309, 0.493497], [1.756208, 4.674691, 7.760958], [4.675708, 4.083809, 0.493497], [0.657483, 0.253598, 2.063614], [2.262017, 3.173098, 2.063614], [1.163292, 1.755191, 4.620725], [4.082792, 1.164309, 3.63373], [1.756208, 4.674691, 4.620725], [4.675708, 4.083809, 3.63373], [5.181517, -0.253598, 6.190842], [3.576983, 2.665902, 6.190842], [0.0, 0.0, 0.0], [2.9195, 2.9195, 0.0], [0.0, 0.0, 4.127228], [2.9195, 2.9195, 4.127228], [2.993059, -0.274889, 2.063614], [-0.073559, 2.644611, 2.063614], [2.845941, 0.274889, 6.190842], [0.073559, 3.194389, 6.190842]]}}, {"material": "LaYO₃", "is_an_ordered_model_of_an_alloy": false, "strains_along_the_cell_vectors_in_the_plane_percent": [-2.68, -2.68], "principal_strains_in_the_plane_percent": [-2.68, -2.68], "strain_along_the_growth_percent": 3.32, "mean_bonds_A": {"Y–O": 2.248}, "mean_B_O_B_angles_degrees": {"in the plane": 138.8, "across the plane": 140.1}, "electronic_permittivity_r2scan": 4.26, "share_of_exact_exchange": 0.235, "orbitals_of_the_edges_r2scan": {"valence": {"O 2p": 0.927, "Y 4p": 0.009, "La 5p": 0.026, "La 5d": 0.02, "La 4f": 0.008}, "conduction": {"O 2p": 0.021, "Y 4d": 0.374, "La 5d": 0.115, "La 4f": 0.489}}, "gap_eV": {"r²SCAN": 5.041, "HSE06": 6.259, "dielectric-dependent hybrid": 6.851, "that hybrid with spin–orbit coupling": 6.848}, "structure_before_relaxing_A": {"symbols": ["O", "O", "O", "O", "O", "O", "O", "O", "O", "O", "O", "O", "Y", "Y", "Y", "Y", "La", "La", "La", "La"], "cell": [[5.839, 0.0, 0.0], [0.0, 5.839, 0.0], [0.0, 0.0, 8.625627]], "positions": [[1.313775, 1.605725, -0.215622], [4.233275, 1.313775, 0.215622], [1.605725, 4.525225, -0.215622], [4.525225, 4.233275, 0.215622], [0.291975, 0.0, 2.156407], [2.627525, 2.9195, 2.156407], [1.313775, 1.605725, 4.528436], [4.233275, 1.313775, 4.097191], [1.605725, 4.525225, 4.528436], [4.525225, 4.233275, 4.097191], [-0.291975, 0.0, 6.469221], [3.211475, 2.9195, 6.469221], [0.0, 0.0, 0.0], [2.9195, 2.9195, 0.0], [0.0, 0.0, 4.312814], [2.9195, 2.9195, 4.312814], [2.9195, 0.0, 2.156407], [0.0, 2.9195, 2.156407], [2.9195, 0.0, 6.469221], [0.0, 2.9195, 6.469221]]}, "structure_after_relaxing_A": {"symbols": ["O", "O", "O", "O", "O", "O", "O", "O", "O", "O", "O", "O", "Y", "Y", "Y", "Y", "La", "La", "La", "La"], "cell": [[5.839, 0.0, 0.0], [0.0, 5.839, 0.0], [0.0, 0.0, 8.767887]], "positions": [[1.151859, 1.76835, 8.126848], [4.071359, 1.15115, 0.641039], [1.767641, 4.68785, 8.126848], [4.687141, 4.07065, 0.641039], [0.735337, 0.306422, 2.191972], [2.184163, 3.225922, 2.191972], [1.151859, 1.76835, 5.024983], [4.071359, 1.15115, 3.742904], [1.767641, 4.68785, 5.024983], [4.687141, 4.07065, 3.742904], [5.103663, -0.306422, 6.575915], [3.654837, 2.613078, 6.575915], [0.0, 0.0, 0.0], [2.9195, 2.9195, 0.0], [-0.0, 0.0, 4.383943], [2.9195, 2.9195, 4.383943], [3.029846, -0.267764, 2.191972], [-0.110346, 2.651736, 2.191972], [2.809154, 0.267764, 6.575915], [0.110346, 3.187264, 6.575915]]}}], "superlattice": {"thicknesses_A": {"LaInO₃": 22.7, "LaYO₃": 28.5}, "atoms_held": [1, 3, 6, 8, 11, 14, 17, 20, 23, 26, 29, 31, 34, 36, 39, 42, 45, 48, 51, 53, 56, 59, 63, 66, 70, 73, 76, 79, 82, 85, 89, 92, 95, 98, 102, 105, 108, 111, 115, 118], "structure_before_relaxing_A": {"symbols": ["O", "O", "O", "O", "O", "O", "O", "O", "O", "O", "O", "O", "O", "O", "O", "O", "O", "O", "O", "O", "O", "O", "O", "O", "O", "O", "O", "O", "O", "O", "O", "O", "O", "In", "In", "In", "In", "In", "In", "In", "In", "In", "In", "In", "La", "La", "La", "La", "La", "La", "La", "La", "La", "La", "La", "O", "O", "O", "O", "O", "O", "O", "O", "O", "O", "O", "O", "O", "O", "O", "O", "O", "O", "O", "O", "O", "O", "O", "O", "O", "O", "O", "O", "O", "O", "O", "O", "O", "O", "O", "O", "O", "O", "O", "Y", "Y", "Y", "Y", "Y", "Y", "Y", "Y", "Y", "Y", "Y", "Y", "Y", "La", "La", "La", "La", "La", "La", "La", "La", "La", "La", "La", "La", "La"], "cell": [[5.839, 0.0, 0.0], [0.0, 5.839, 0.0], [0.0, 0.0, 51.195384]], "positions": [[1.163292, 1.755191, 50.701887], [1.163292, 1.755191, 7.760958], [1.163292, 1.755191, 16.015413], [4.082792, 1.164309, 8.747952], [4.082792, 1.164309, 17.002407], [1.756208, 4.674691, 50.701887], [1.756208, 4.674691, 7.760958], [1.756208, 4.674691, 16.015413], [4.675708, 4.083809, 8.747952], [4.675708, 4.083809, 17.002407], [0.657483, 0.253598, 2.063614], [0.657483, 0.253598, 10.318069], [0.657483, 0.253598, 18.572524], [2.262017, 3.173098, 2.063614], [2.262017, 3.173098, 10.318069], [2.262017, 3.173098, 18.572524], [1.163292, 1.755191, 4.620725], [1.163292, 1.755191, 12.87518], [1.163292, 1.755191, 21.129635], [4.082792, 1.164309, 3.63373], [4.082792, 1.164309, 11.888185], [4.082792, 1.164309, 20.14264], [1.756208, 4.674691, 4.620725], [1.756208, 4.674691, 12.87518], [1.756208, 4.674691, 21.129635], [4.675708, 4.083809, 3.63373], [4.675708, 4.083809, 11.888185], [4.675708, 4.083809, 20.14264], [5.181517, 5.585402, 6.190842], [5.181517, 5.585402, 14.445297], [3.576983, 2.665902, 6.190842], [3.576983, 2.665902, 14.445297], [3.576983, 2.665902, 22.699752], [0.0, 0.0, -0.0], [0.0, 0.0, 8.254455], [0.0, 0.0, 16.50891], [2.9195, 2.9195, 8.254455], [2.9195, 2.9195, 16.50891], [0.0, 0.0, 4.127228], [0.0, 0.0, 12.381683], [0.0, 0.0, 20.636138], [2.9195, 2.9195, 4.127228], [2.9195, 2.9195, 12.381683], [2.9195, 2.9195, 20.636138], [2.993059, 5.564111, 2.063614], [2.993059, 5.564111, 10.318069], [2.993059, 5.564111, 18.572524], [5.765441, 2.644611, 2.063614], [5.765441, 2.644611, 10.318069], [5.765441, 2.644611, 18.572524], [2.845941, 0.274889, 6.190842], [2.845941, 0.274889, 14.445297], [0.073559, 3.194389, 6.190842], [0.073559, 3.194389, 14.445297], [0.073559, 3.194389, 22.699752], [1.151859, 1.76835, 24.250684], [1.151859, 1.76835, 33.018571], [1.151859, 1.76835, 41.786458], [4.071359, 1.15115, 25.532762], [4.071359, 1.15115, 34.300649], [4.071359, 1.15115, 43.068536], [4.071359, 1.15115, 0.641039], [1.767641, 4.68785, 24.250684], [1.767641, 4.68785, 33.018571], [1.767641, 4.68785, 41.786458], [4.687141, 4.07065, 25.532762], [4.687141, 4.07065, 34.300649], [4.687141, 4.07065, 43.068536], [4.687141, 4.07065, 0.641039], [0.735337, 0.306422, 27.083695], [0.735337, 0.306422, 35.851582], [0.735337, 0.306422, 44.619469], [2.184163, 3.225922, 27.083695], [2.184163, 3.225922, 35.851582], [2.184163, 3.225922, 44.619469], [1.151859, 1.76835, 29.916706], [1.151859, 1.76835, 38.684593], [1.151859, 1.76835, 47.45248], [4.071359, 1.15115, 28.634627], [4.071359, 1.15115, 37.402514], [4.071359, 1.15115, 46.170401], [1.767641, 4.68785, 29.916706], [1.767641, 4.68785, 38.684593], [1.767641, 4.68785, 47.45248], [4.687141, 4.07065, 28.634627], [4.687141, 4.07065, 37.402514], [4.687141, 4.07065, 46.170401], [5.103663, 5.532578, 22.699751], [5.103663, 5.532578, 31.467638], [5.103663, 5.532578, 40.235525], [5.103663, 5.532578, 49.003412], [3.654837, 2.613078, 31.467638], [3.654837, 2.613078, 40.235525], [3.654837, 2.613078, 49.003412], [0.0, 0.0, 24.891723], [0.0, 0.0, 33.65961], [0.0, 0.0, 42.427497], [2.9195, 2.9195, 24.891723], [2.9195, 2.9195, 33.65961], [2.9195, 2.9195, 42.427497], [2.9195, 2.9195, 0.0], [0.0, 0.0, 29.275666], [0.0, 0.0, 38.043553], [0.0, 0.0, 46.81144], [2.9195, 2.9195, 29.275666], [2.9195, 2.9195, 38.043553], [2.9195, 2.9195, 46.81144], [3.029846, 5.571236, 27.083695], [3.029846, 5.571236, 35.851582], [3.029846, 5.571236, 44.619469], [5.728654, 2.651736, 27.083695], [5.728654, 2.651736, 35.851582], [5.728654, 2.651736, 44.619469], [2.809154, 0.267764, 22.699751], [2.809154, 0.267764, 31.467638], [2.809154, 0.267764, 40.235525], [2.809154, 0.267764, 49.003412], [0.110346, 3.187264, 31.467638], [0.110346, 3.187264, 40.235525], [0.110346, 3.187264, 49.003412]]}, "structure_after_relaxing_A": {"symbols": ["O", "O", "O", "O", "O", "O", "O", "O", "O", "O", "O", "O", "O", "O", "O", "O", "O", "O", "O", "O", "O", "O", "O", "O", "O", "O", "O", "O", "O", "O", "O", "O", "O", "In", "In", "In", "In", "In", "In", "In", "In", "In", "In", "In", "La", "La", "La", "La", "La", "La", "La", "La", "La", "La", "La", "O", "O", "O", "O", "O", "O", "O", "O", "O", "O", "O", "O", "O", "O", "O", "O", "O", "O", "O", "O", "O", "O", "O", "O", "O", "O", "O", "O", "O", "O", "O", "O", "O", "O", "O", "O", "O", "O", "O", "Y", "Y", "Y", "Y", "Y", "Y", "Y", "Y", "Y", "Y", "Y", "Y", "Y", "La", "La", "La", "La", "La", "La", "La", "La", "La", "La", "La", "La", "La"], "cell": [[5.839, 0.0, 0.0], [0.0, 5.839, 0.0], [0.0, 0.0, 51.195384]], "positions": [[1.123347, 1.72253, 50.620908], [1.163292, 1.755191, 7.760958], [1.15762, 1.755121, 16.022029], [4.082792, 1.164309, 8.747952], [4.074255, 1.149294, 16.992933], [1.715619, 4.67462, 50.587156], [1.756208, 4.674691, 7.760958], [1.761678, 4.674543, 16.021724], [4.675708, 4.083809, 8.747952], [4.684209, 4.068516, 16.992612], [0.687247, 0.250216, 2.042073], [0.657483, 0.253598, 10.318069], [0.64688, 0.241528, 18.574074], [2.273388, 3.169122, 2.067684], [2.262017, 3.173098, 10.318069], [2.271861, 3.161737, 18.574015], [1.172378, 1.752036, 4.61863], [1.163292, 1.755191, 12.87518], [1.173024, 1.736805, 21.107377], [4.098104, 1.163086, 3.643503], [4.082792, 1.164309, 11.888185], [4.075526, 1.148546, 20.136896], [1.773499, 4.678739, 4.624995], [1.756208, 4.674691, 12.87518], [1.74437, 4.655522, 21.108406], [4.690065, 4.077264, 3.632616], [4.675708, 4.083809, 11.888185], [4.680925, 4.068853, 20.135162], [5.189533, 5.583079, 6.186081], [5.181517, 5.585402, 14.445297], [3.581749, 2.667214, 6.192659], [3.576983, 2.665902, 14.445297], [3.610113, 2.647953, 22.725126], [-0.023277, -0.019015, -0.076728], [0.0, 0.0, 8.254455], [-0.00281, -0.006715, 16.50868], [2.9195, 2.9195, 8.254455], [2.922318, 2.912694, 16.508577], [0.019611, -0.007615, 4.115105], [0.0, 0.0, 12.381683], [-0.021395, -0.008787, 20.646433], [2.926119, 2.91941, 4.12844], [2.9195, 2.9195, 12.381683], [2.940507, 2.910322, 20.646406], [3.00657, 5.565854, 2.096639], [2.993059, 5.564111, 10.318069], [2.980479, 5.552781, 18.562494], [5.786975, 2.622559, 2.067542], [5.765441, 2.644611, 10.318069], [5.777855, 2.633892, 18.562605], [2.856424, 0.275621, 6.197716], [2.845941, 0.274889, 14.445297], [0.077901, 3.194073, 6.187852], [0.073559, 3.194389, 14.445297], [0.091623, 3.19352, 22.655337], [1.134961, 1.794747, 24.228619], [1.151859, 1.76835, 33.018571], [1.151633, 1.763964, 41.782087], [4.084254, 1.178595, 25.530542], [4.071359, 1.15115, 34.300649], [4.074559, 1.158265, 43.070724], [4.097707, 1.106201, 0.506411], [1.781077, 4.712862, 24.225708], [1.767641, 4.68785, 33.018571], [1.762448, 4.686005, 41.784204], [4.670892, 4.099501, 25.533715], [4.687141, 4.07065, 34.300649], [4.674134, 4.078114, 43.071745], [4.740715, 4.055122, 0.470263], [0.748318, 0.325067, 27.084426], [0.735337, 0.306422, 35.851582], [0.735227, 0.310099, 44.625651], [2.170063, 3.245318, 27.084795], [2.184163, 3.225922, 35.851582], [2.163473, 3.226015, 44.616084], [1.159671, 1.769908, 29.926561], [1.151859, 1.76835, 38.684593], [1.143663, 1.755535, 47.495677], [4.084355, 1.17465, 28.624364], [4.071359, 1.15115, 37.402514], [4.072389, 1.160124, 46.157255], [1.759908, 4.689472, 29.926635], [1.767641, 4.68785, 38.684593], [1.748518, 4.67508, 47.479366], [4.674379, 4.093894, 28.624912], [4.687141, 4.07065, 37.402514], [4.656196, 4.083868, 46.164887], [5.14633, 5.566155, 22.724997], [5.102806, 5.53807, 31.466675], [5.103663, 5.532578, 40.235525], [5.098983, 5.535184, 48.998241], [3.655732, 2.618606, 31.46658], [3.654837, 2.613078, 40.235525], [3.630078, 2.60816, 48.970318], [0.022887, 0.015462, 24.901332], [0.0, 0.0, 33.65961], [-0.000441, 0.000459, 42.429735], [2.896005, 2.934553, 24.900306], [2.9195, 2.9195, 33.65961], [2.911701, 2.918961, 42.427419], [2.941438, 2.902003, -0.075135], [0.004723, 0.011127, 29.273867], [0.0, 0.0, 38.043553], [-0.004824, -0.000486, 46.814656], [2.915002, 2.930475, 29.274114], [2.9195, 2.9195, 38.043553], [2.892621, 2.910843, 46.803464], [3.046404, 5.585747, 27.076733], [3.029846, 5.571236, 35.851582], [3.030872, 5.5692, 44.616968], [5.712204, 2.666931, 27.07644], [5.728654, 2.651736, 35.851582], [5.706132, 2.652481, 44.622316], [2.827991, 0.272803, 22.655303], [2.808537, 0.272745, 31.470303], [2.809154, 0.267764, 40.235525], [2.794619, 0.247653, 49.02556], [0.110985, 3.192333, 31.470167], [0.110346, 3.187264, 40.235525], [0.085821, 3.186593, 49.050185]]}}, "run_times": ["r²SCAN relaxation of a strained layer in the DFT code, 4 runs (20 atoms): 38 to 165 s each on 16 vCPUs (AMD EPYC, Intel Xeon).", "r²SCAN bands and permittivity of a strained layer in the DFT code, 2 runs (20 atoms): 61 to 191 s each on 16 vCPUs (AMD EPYC, Intel Xeon).", "r²SCAN, HSE06, dielectric-dependent hybrid and spin–orbit levels of a strained layer in the DFT code, 2 runs (20 atoms): 181 to 256 s each on 16 vCPUs (AMD EPYC).", "r²SCAN relaxation of the superlattice (120 atoms): 266 s on 16 vCPUs (AMD EPYC)."]}